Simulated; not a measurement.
{"formula": "Fr2KGdCl6", "space_group": "Fm-3m", "property": "relaxed structure and formation energy", "method": {"name": "r²SCAN+rVV10", "program": "dft", "known_error": "On compounds with a large volume per atom in our tests, it missed measured formation enthalpies by 0.06 eV per atom and volumes by 1.7% on average."}, "notes": ["DFT took every step of the relaxation. No distortion of lower symmetry was looked for, except any that an order of spins or orbitals brings, so the crystal may be unstable against one.", "The values with spin–orbit coupling rest on a further run, with no atom moved and the spins started along c. All the others leave it out.", "The hull is built from a list of measured and predicted phases of these elements, in the same method. Most of those were relaxed by a learned potential and then loosely by DFT, which in a few left the potential's cell as it was.", "Our list of phases has no other structure of this formula, so none was compared.", "Nearly all the compounds of Fr from which the hull is built are copies of like elements' compounds, so a missing competing phase is likelier than usual.", "Francium has no stable isotope, so this crystal is radioactive.", "The gap of a halide in r²SCAN+rVV10 is typically 25 to 35% too narrow, by our tests.", "With spin–orbit coupling a gap in r²SCAN+rVV10 is usually too narrow, so it needn't be nearer the real one than the gap without.", "r²SCAN+rVV10 can choose the wrong magnetic order, or give one to a crystal that really has none."], "caution": "Some of these results are doubtful; see the notes after them.", "structure": {"cell": {"a": 11.166}, "sites": [["Fr", "8c", 0.25, 0.25, 0.25], ["K", "4a", 0, 0, 0], ["Gd", "4b", 0.5, 0.5, 0.5], ["Cl", "24e", 0.2629, 0, 0]], "relaxed_in": "r²SCAN+rVV10", "before_relaxation": {"source": "a guess, made by putting other elements into another crystal's structure, with its cell estimated from like compounds, by learned potentials and a fit to DFT's volumes", "space_group": "Fm-3m", "cell": {"a": 11.376}, "sites": [["Fr", "8c", 0.25, 0.25, 0.25], ["K", "4a", 0, 0, 0], ["Gd", "4b", 0.5, 0.5, 0.5], ["Cl", "24e", 0.264, 0, 0]]}}, "values": {"formation_energy_eV_per_atom": -2.503, "energy_above_hull_meV_per_atom": 0, "band_gap_eV": 4.6, "gap_is_direct": true, "least_direct_gap_eV": 4.6, "density_g_per_cm3": 4.08, "volume_Å3_per_atom": 34.8, "magnetic_order": "ferromagnetic", "kind_of_order_is_decided_in_this_method": false, "net_moment_μB_per_formula_unit": 7.0, "formation_energy_with_spin_orbit_eV_per_atom": -2.502, "band_gap_with_spin_orbit_eV": 4.46, "dimensions_of_bonding": 3, "is_polar": false, "nearest_neighbours_Å": {"Gd–Cl": 2.65, "K–Cl": 2.94, "Fr–Cl": 3.95}, "neighbours": {"Fr": "12 Cl at 3.95 Å [FrCl₁₂ cuboctahedron]", "K": "6 Cl at 2.94 Å [KCl₆ octahedron]", "Gd": "6 Cl at 2.65 Å [GdCl₆ octahedron]", "Cl": "1 Gd at 2.65 Å, 1 K at 2.94 Å and 4 Fr at 3.95 Å"}, "lowest_mixture_of_other_formulas": [{"formula": "Fr3GdCl6", "space_group": "C2/c", "share_of_atoms": 0.667, "formation_energy_eV_per_atom": -2.502, "structure_is_by_analogy": true}, {"formula": "K2GdCl5", "space_group": "Pnma", "share_of_atoms": 0.267, "formation_energy_eV_per_atom": -2.558, "structure_is_from": "the Materials Project"}, {"formula": "KCl", "space_group": "Fm-3m", "share_of_atoms": 0.067, "formation_energy_eV_per_atom": -2.288, "structure_is_from": "the Materials Project"}], "energy_above_that_mixture_meV_per_atom": 0}, "notes_on_the_results": {"notes": ["The formation energy is relative to bcc Fr (a calculated form, as the solid has never been made), bcc K, ferromagnetic hcp Gd and Cl₂ molecules.", "The relaxed crystal is itself among the listed phases, one built by analogy with a form of Cs₂KSmCl₆.", "The magnetic order is undecided, since the lowest states are too close to rank with confidence. The spins lie 7.9 Å or more apart and hardly couple, so they would be paramagnetic at all but the lowest temperatures.", "The band gap is direct, at Γ. Both edges of the gap belong to the minority spin."]}, "run_times": {"relaxation_and_ground_state": ["r²SCAN+rVV10 single point, 7 runs (spin-polarised): from 27 s (10 atoms, 32 k-points, light settings) to 2.0 min (10 atoms, 128 k-points) on 4 vCPUs, summing to 8.3 min.", "r²SCAN+rVV10 single point (20 atoms, 64 k-points, spin-polarised): 28 s on 16 vCPUs (AMD EPYC).", "r²SCAN+rVV10 relaxation (10 atoms, 3×3×3 k-mesh, spin-polarised, 6 steps): 3.5 min on 4 vCPUs (Intel Xeon).", "r²SCAN+rVV10 single point with band energies (10 atoms, 128 k-points, bands at 20 k-points, spin-polarised): 25 s on 16 vCPUs (AMD EPYC).", "r²SCAN+rVV10 single point with band energies, 2 runs (10 atoms, spin-polarised): 32 s (16 k-points, bands at 6 k-points) and 48 s (128 k-points, bands at 2 k-points) on 4 vCPUs.", "r²SCAN+rVV10+SOC single point with band energies, 2 runs (10 atoms, 16 k-points): 95 s (bands at 6 k-points) and 2.1 min (with a search for the band edges over many further k-points) on 16 vCPUs.", "Together these used 2.1 vCPU-hours."]}}